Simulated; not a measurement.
{"material": "amorphous Y₂O₃ on In₂AsP", "family": "amorphous insulators on silicon, germanium and other cubic channels", "design": {"channel": "In2AsP", "host": "Y", "guest": null, "share": 0.1, "nitrogen": 0}, "what": "one periodic stack of amorphous Y₂O₃ and In₂AsP(001), with two interfaces", "formula": "In48Y56As20O96P20", "method": "A stack is periodic, with two abrupt interfaces on In₂AsP(001), and has no native oxide, interlayer, hydrogen or fixed charge. Both of the channel's faces end in In. The insulator has just enough extra anions to take the electrons of the faces' cut bonds. The channel is an unstrained, ordered cell of eight atoms, and not a random alloy. The insulator was melted and quenched between the faces by the learned potential PET-MAD, with every mass set to 25 u, under restraints that keep the channel whole, its back bonds free of anions, the anions apart and the film unpolarised. Then r²SCAN relaxed it for up to about eight steps at one k-point, with the channel's inner planes held, and lined up the two sides by the potentials at their atoms. The insulator's edges are medians over 6 cells of the glass alone, which PET-MAD quenched and r²SCAN relaxed. They are from PBE0 with 1/ε∞ of exact exchange, in one snapshot of PET-MAD's zero-point and 300 K vibrations. The channel's edges are HSE06's at r²SCAN's lattice, with the valence edge raised as spin–orbit coupling raises r²SCAN's. The code is our DFT code, but for the channel's lattice and spin–orbit shift and the glass's ε∞, which are VASP's.", "check_against_measurements": {"summary": "This method failed its check, against internal photoemission from one group on 12 channels and photoemission from seven groups on silicon. Between channels, a change in the insulator's conduction edge over the channel's valence edge was 0.68 eV off (root mean square), where 0.5 was allowed and predicting no change gives 0.70. A change of insulator was 0.69 eV off for electrons, against 0.64, and 0.87 for holes, against 0.92. Without silica, both were about twice as far off as predicting no change. Against internal photoemission, the conduction edges of insulators other than silica lay 0.5 eV too low on silicon, on average, and 0.5 eV too high on germanium. Barriers for holes were 0.7 eV too high on average, and Al₂O₃'s and HfO₂'s on silicon 0.9 to 2.3 eV too high. Nine of the alloy channels weren't compared, SiGe among them. The channel's gap, which the barrier for electrons subtracts, is unchecked, as are the density, the permittivity and the bonds.", "properties": {}}, "caveats": ["The potential feels no long-range field, and it sets where the ions near the interface end up, and so the interface's dipole. Melting eight pairs again in r²SCAN moved their mean barriers by up to 0.7 eV, and the standard errors leave that out.", "A stack has a gap if r²SCAN gives it over 0.3 eV at its one k-point. The others are averaged in, and the mean is unsound if they are the majority.", "By our own rule, a cell is partly crystallised if its cations' strongest Bragg peak is over half a perfect crystal's. Glassy ones have 0.15 to 0.4 of it, and some lie between.", "The hybrid's gaps of these glasses can miss those of real films by about 2 eV either way. Silica's is 9.9 eV against a measured 8.9 (Afanas'ev and Stesmans, 2000)."], "this_stack": {"electron_barrier_ev": 2.878, "hole_barrier_ev": 1.843, "r2scan_gap_at_one_k_point_ev": 1.184}, "mean_of_all_stacks": {"electron_barrier_ev": 2.58, "hole_barrier_ev": 2.14, "percent_with_a_gap": 90.0}, "partly_crystallised": false, "strongest_bragg_peak_of_the_cations": 0.384, "mean_atom_of_the_channel_faces": {"bonds_to_insulator_anions": 2.125, "bonds_to_insulator_cations": 0.062, "bonds_along_the_face": 0.125, "share_with_under_four_bonds": 0.0}, "largest_force_left_ev_angstrom": 0.115, "quench_ps": 13.8, "structure_from_learned_potential": {"lattice_angstrom": [[12.012, 0.0, 0.0], [0.0, 12.012, 0.0], [0.0, 0.0, 32.952]], "sites_fractional": [["In", 0.0228, 0.0133, 0.4503], ["In", 0.2203, 0.2306, 0.4626], ["In", 0.9893, 0.4704, 0.4582], ["In", 0.2744, 0.7646, 0.4588], ["In", 0.4974, 0.9757, 0.4667], ["In", 0.7669, 0.2595, 0.4587], ["In", 0.5353, 0.521, 0.4638], ["In", 0.7426, 0.7463, 0.4524], ["P", 0.1271, 0.3689, 0.4114], ["As", 0.3735, 0.1189, 0.4173], ["P", 0.1385, 0.8742, 0.4111], ["As", 0.3879, 0.6256, 0.4125], ["P", 0.6255, 0.3704, 0.415], ["As", 0.8772, 0.1261, 0.4081], ["P", 0.6238, 0.8805, 0.4109], ["As", 0.8856, 0.6225, 0.4136], ["In", 0.0073, 0.2516, 0.363], ["In", 0.2521, 0.0062, 0.3648], ["In", 0.0107, 0.7531, 0.3653], ["In", 0.251, 0.5041, 0.367], ["In", 0.4994, 0.2463, 0.3674], ["In", 0.7446, 0.0007, 0.364], ["In", 0.5046, 0.7521, 0.3647], ["In", 0.7455, 0.4974, 0.3661], ["P", 0.125, 0.125, 0.319], ["As", 0.375, 0.375, 0.319], ["P", 0.125, 0.625, 0.319], ["As", 0.375, 0.875, 0.319], ["P", 0.625, 0.125, 0.319], ["As", 0.875, 0.375, 0.319], ["P", 0.625, 0.625, 0.319], ["As", 0.875, 0.875, 0.319], ["In", 0.004, 0.0, 0.2734], ["In", 0.246, 0.25, 0.2734], ["In", 0.004, 0.5, 0.2734], ["In", 0.246, 0.75, 0.2734], ["In", 0.504, 0.0, 0.2734], ["In", 0.746, 0.25, 0.2734], ["In", 0.504, 0.5, 0.2734], ["In", 0.746, 0.75, 0.2734], ["P", 0.125, 0.375, 0.2278], ["As", 0.375, 0.125, 0.2278], ["P", 0.125, 0.875, 0.2278], ["As", 0.375, 0.625, 0.2278], ["P", 0.625, 0.375, 0.2278], ["As", 0.875, 0.125, 0.2278], ["P", 0.625, 0.875, 0.2278], ["As", 0.875, 0.625, 0.2278], ["In", 0.004, 0.25, 0.1823], ["In", 0.246, 0.0, 0.1823], ["In", 0.004, 0.75, 0.1823], ["In", 0.246, 0.5, 0.1823], ["In", 0.504, 0.25, 0.1823], ["In", 0.746, 0.0, 0.1823], ["In", 0.504, 0.75, 0.1823], ["In", 0.746, 0.5, 0.1823], ["P", 0.125, 0.125, 0.1367], ["As", 0.375, 0.375, 0.1367], ["P", 0.125, 0.625, 0.1367], ["As", 0.375, 0.875, 0.1367], ["P", 0.625, 0.125, 0.1367], ["As", 0.875, 0.375, 0.1367], ["P", 0.625, 0.625, 0.1367], ["As", 0.875, 0.875, 0.1367], ["In", 0.9893, 0.0157, 0.093], ["In", 0.2536, 0.2431, 0.0905], ["In", 0.0004, 0.5072, 0.0879], ["In", 0.2475, 0.7481, 0.0935], ["In", 0.5085, 0.9959, 0.0881], ["In", 0.749, 0.247, 0.0919], ["In", 0.5003, 0.5066, 0.095], ["In", 0.756, 0.7404, 0.0873], ["P", 0.1425, 0.3845, 0.0487], ["As", 0.3819, 0.1213, 0.0381], ["P", 0.1125, 0.8755, 0.0565], ["As", 0.3944, 0.6424, 0.0483], ["P", 0.6223, 0.3806, 0.0527], ["As", 0.8768, 0.1417, 0.04], ["P", 0.6376, 0.8723, 0.0419], ["As", 0.8761, 0.6168, 0.0318], ["In", 0.0354, 0.2657, 1.0], ["In", 0.2117, 0.001, 0.0079], ["In", 0.9998, 0.7925, 0.9976], ["In", 0.2791, 0.5044, 0.007], ["In", 0.4966, 0.2889, 0.001], ["In", 0.7599, 0.997, 0.9959], ["In", 0.5359, 0.7339, 0.9955], ["In", 0.6987, 0.4805, 0.9905], ["O", 0.3551, 0.6079, 0.5637], ["O", 0.8072, 0.7382, 0.8875], ["O", 0.2642, 0.425, 0.8892], ["O", 0.3254, 0.9424, 0.8971], ["O", 0.6681, 0.3776, 0.6011], ["Y", 0.5328, 0.7437, 0.7662], ["Y", 0.3011, 0.4967, 0.7494], ["O", 0.2281, 0.2068, 0.6484], ["O", 0.604, 0.8604, 0.8915], ["Y", 0.8102, 0.6799, 0.6201], ["O", 0.9095, 0.808, 0.6555], ["O", 0.83, 0.5039, 0.8008], ["O", 0.0869, 0.6246, 0.6478], ["Y", 0.7692, 0.9243, 0.8965], ["O", 0.1984, 0.6174, 0.969], ["O", 0.6705, 0.6096, 0.5759], ["Y", 0.3238, 0.5726, 0.8489], ["O", 0.035, 0.163, 0.7081], ["Y", 0.0684, 0.3469, 0.7161], ["O", 0.4495, 0.747, 0.943], ["O", 0.6349, 0.3233, 0.7977], ["O", 0.304, 0.1564, 0.8309], ["O", 0.8717, 0.3212, 0.7405], ["Y", 0.964, 0.9737, 0.8077], ["O", 0.8786, 0.1312, 0.9237], ["Y", 0.1322, 0.5066, 0.9226], ["O", 0.0214, 0.3399, 0.8315], ["Y", 0.8088, 0.3527, 0.6444], ["Y", 0.2616, 0.2767, 0.5871], ["Y", 0.1081, 0.0011, 0.72], ["Y", 0.5666, 0.5027, 0.8091], ["O", 0.4816, 0.1197, 0.5052], ["Y", 0.7984, 0.8277, 0.7096], ["O", 0.8656, 0.5247, 0.6524], ["O", 0.6735, 0.1113, 0.7417], ["Y", 0.2006, 0.0254, 0.8597], ["Y", 0.5036, 0.0061, 0.8882], ["O", 0.4309, 0.8965, 0.7495], ["O", 0.5086, 0.2137, 0.8916], ["O", 0.6259, 0.6713, 0.8292], ["O", 0.6325, 0.0851, 0.5928], ["O", 0.8017, 0.3092, 0.8749], ["O", 0.136, 0.8295, 0.7035], ["O", 0.4876, 0.8251, 0.5786], ["O", 0.6219, 0.6579, 0.485], ["Y", 0.3416, 0.0371, 0.777], ["O", 0.6197, 0.3442, 0.9559], ["O", 0.499, 0.5379, 0.8796], ["O", 0.9124, 0.026, 0.5792], ["Y", 0.9763, 0.2709, 0.5294], ["O", 0.0333, 0.9254, 0.8738], ["Y", 0.997, 0.7404, 0.5245], ["O", 0.6891, 0.6929, 0.6697], ["Y", 0.5502, 0.2369, 0.6143], ["O", 0.3794, 0.8621, 0.4959], ["O", 0.5061, 0.1996, 0.6778], ["O", 0.0937, 0.1899, 0.5749], ["Y", 0.9719, 0.2754, 0.8937], ["O", 0.3881, 0.4615, 0.4891], ["Y", 0.4864, 0.2218, 0.8232], ["Y", 0.0857, 0.8158, 0.6349], ["O", 0.1527, 0.9958, 0.7912], ["O", 0.454, 0.531, 0.6402], ["Y", 0.271, 0.5627, 0.6442], ["Y", 0.81, 0.9865, 0.5248], ["Y", 0.5299, 0.0281, 0.7071], ["O", 0.8586, 0.1228, 0.7981], ["O", 0.9247, 0.9608, 0.7399], ["Y", 0.4574, 0.3006, 0.5112], ["O", 0.4475, 0.1745, 0.7563], ["Y", 0.3244, 0.8048, 0.6984], ["Y", 0.6998, 0.2012, 0.9124], ["O", 0.2213, 0.3104, 0.7585], ["O", 0.4989, 0.0269, 0.8218], ["Y", 0.9916, 0.7362, 0.8796], ["Y", 0.3057, 0.7858, 0.5641], ["Y", 0.6158, 0.6838, 0.8969], ["O", 0.0703, 0.4326, 0.512], ["O", 0.4016, 0.1405, 0.5974], ["O", 0.8138, 0.9006, 0.8301], ["O", 0.1957, 0.4524, 0.5918], ["O", 0.4371, 0.3454, 0.5752], ["Y", 0.7715, 0.0067, 0.6234], ["Y", 0.2951, 0.0362, 0.6369], ["Y", 0.5081, 0.5128, 0.5786], ["Y", 0.5946, 0.2868, 0.7318], ["O", 0.1106, 0.9986, 0.6442], ["O", 0.1017, 0.1461, 0.8891], ["Y", 0.8572, 0.1391, 0.7273], ["Y", 0.2775, 0.7812, 0.9316], ["O", 0.0944, 0.1325, 0.4901], ["Y", 0.5645, 0.8098, 0.6421], ["Y", 0.8263, 0.3131, 0.8095], ["O", 0.0327, 0.3629, 0.9482], ["Y", 0.2141, 0.3197, 0.8258], ["O", 0.136, 0.8785, 0.9625], ["O", 0.6236, 0.9412, 0.5147], ["O", 0.1063, 0.1155, 0.9824], ["O", 0.6013, 0.4233, 0.5172], ["O", 0.2382, 0.4195, 0.6888], ["Y", 0.0133, 0.5267, 0.8144], ["Y", 0.5675, 0.5499, 0.6911], ["Y", 0.8196, 0.5112, 0.7326], ["O", 0.2491, 0.6378, 0.7128], ["Y", 0.6878, 0.0125, 0.8019], ["O", 0.683, 0.0701, 0.8656], ["Y", 0.4409, 0.3833, 0.9071], ["O", 0.6628, 0.0392, 0.9472], ["Y", 0.3289, 0.2562, 0.7046], ["O", 0.1762, 0.6824, 0.5045], ["O", 0.8367, 0.1597, 0.6574], ["Y", 0.7918, 0.7176, 0.8068], ["O", 0.9785, 0.7137, 0.8177], ["O", 0.8113, 0.793, 0.5092], ["O", 0.4352, 0.9319, 0.661], ["O", 0.8277, 0.1615, 0.5063], ["O", 0.2857, 0.0556, 0.7117], ["O", 0.4087, 0.384, 0.8291], ["O", 0.6413, 0.6218, 0.9641], ["O", 0.6699, 0.9386, 0.6757], ["O", 0.0067, 0.5552, 0.8823], ["Y", 0.0967, 0.0097, 0.5528], ["Y", 0.0274, 0.1664, 0.6381], ["Y", 0.7611, 0.4621, 0.5476], ["O", 0.2721, 0.2909, 0.5187], ["O", 0.7201, 0.8409, 0.5958], ["O", 0.9252, 0.6162, 0.5676], ["O", 0.0046, 0.3438, 0.653], ["O", 0.8763, 0.6882, 0.7396], ["O", 0.417, 0.6088, 0.7917], ["Y", 0.0195, 0.0243, 0.9331], ["O", 0.6906, 0.405, 0.6944], ["O", 0.6435, 0.584, 0.753], ["Y", 0.2422, 0.5062, 0.5248], ["O", 0.3814, 0.3948, 0.9726], ["O", 0.2756, 0.9714, 0.572], ["Y", 0.0163, 0.4887, 0.6085], ["O", 0.2, 0.5044, 0.8082], ["O", 0.2094, 0.6796, 0.885], ["Y", 0.4818, 0.011, 0.559], ["O", 0.8887, 0.9023, 0.9636], ["O", 0.0967, 0.8236, 0.5688], ["O", 0.8552, 0.3886, 0.4887], ["O", 0.0229, 0.5075, 0.7433], ["Y", 0.0569, 0.6634, 0.712], ["O", 0.986, 0.9297, 0.5044], ["O", 0.6865, 0.8438, 0.7659], ["O", 0.4826, 0.7142, 0.7012], ["O", 0.8944, 0.3629, 0.5786], ["O", 0.2744, 0.7637, 0.6325], ["Y", 0.6346, 0.7684, 0.5407], ["O", 0.4599, 0.4141, 0.7289]]}, "structure_after_r2scan": {"lattice_angstrom": [[12.012, 0.0, 0.0], [0.0, 12.012, 0.0], [0.0, 0.0, 32.952]], "sites_fractional": [["In", 0.0178, 0.0119, 0.4506], ["In", 0.2135, 0.2311, 0.4627], ["In", 0.9831, 0.4668, 0.458], ["In", 0.2678, 0.7608, 0.4586], ["In", 0.4906, 0.9728, 0.4667], ["In", 0.7627, 0.2575, 0.4579], ["In", 0.5298, 0.515, 0.4638], ["In", 0.7367, 0.7441, 0.4519], ["P", 0.1229, 0.3687, 0.4107], ["As", 0.3693, 0.1188, 0.4176], ["P", 0.1349, 0.8739, 0.4107], ["As", 0.3842, 0.6236, 0.4126], ["P", 0.6231, 0.3692, 0.4138], ["As", 0.8737, 0.1242, 0.4077], ["P", 0.6197, 0.8799, 0.4104], ["As", 0.8823, 0.6212, 0.4134], ["In", 0.005, 0.2491, 0.3634], ["In", 0.2507, 0.0049, 0.3651], ["In", 0.008, 0.7512, 0.3657], ["In", 0.2493, 0.5029, 0.3672], ["In", 0.4965, 0.2442, 0.3679], ["In", 0.7423, 0.9985, 0.364], ["In", 0.5018, 0.75, 0.3651], ["In", 0.7442, 0.496, 0.3665], ["P", 0.125, 0.125, 0.319], ["As", 0.375, 0.375, 0.319], ["P", 0.125, 0.625, 0.319], ["As", 0.375, 0.875, 0.319], ["P", 0.625, 0.125, 0.319], ["As", 0.875, 0.375, 0.319], ["P", 0.625, 0.625, 0.319], ["As", 0.875, 0.875, 0.319], ["In", 0.004, 0.0, 0.2734], ["In", 0.246, 0.25, 0.2734], ["In", 0.004, 0.5, 0.2734], ["In", 0.246, 0.75, 0.2734], ["In", 0.504, 0.0, 0.2734], ["In", 0.746, 0.25, 0.2734], ["In", 0.504, 0.5, 0.2734], ["In", 0.746, 0.75, 0.2734], ["P", 0.125, 0.375, 0.2278], ["As", 0.375, 0.125, 0.2278], ["P", 0.125, 0.875, 0.2278], ["As", 0.375, 0.625, 0.2278], ["P", 0.625, 0.375, 0.2278], ["As", 0.875, 0.125, 0.2278], ["P", 0.625, 0.875, 0.2278], ["As", 0.875, 0.625, 0.2278], ["In", 0.004, 0.25, 0.1823], ["In", 0.246, 0.0, 0.1823], ["In", 0.004, 0.75, 0.1823], ["In", 0.246, 0.5, 0.1823], ["In", 0.504, 0.25, 0.1823], ["In", 0.746, 0.0, 0.1823], ["In", 0.504, 0.75, 0.1823], ["In", 0.746, 0.5, 0.1823], ["P", 0.125, 0.125, 0.1367], ["As", 0.375, 0.375, 0.1367], ["P", 0.125, 0.625, 0.1367], ["As", 0.375, 0.875, 0.1367], ["P", 0.625, 0.125, 0.1367], ["As", 0.875, 0.375, 0.1367], ["P", 0.625, 0.625, 0.1367], ["As", 0.875, 0.875, 0.1367], ["In", 0.9895, 0.0154, 0.0924], ["In", 0.2535, 0.2425, 0.09], ["In", 0.9993, 0.5075, 0.0874], ["In", 0.248, 0.7471, 0.0933], ["In", 0.5077, 0.9964, 0.0878], ["In", 0.7496, 0.2458, 0.0915], ["In", 0.5012, 0.5056, 0.0945], ["In", 0.7547, 0.7406, 0.0868], ["P", 0.1409, 0.3834, 0.0483], ["As", 0.379, 0.1188, 0.0366], ["P", 0.1111, 0.8732, 0.056], ["As", 0.3935, 0.6409, 0.0477], ["P", 0.6207, 0.3775, 0.0517], ["As", 0.8762, 0.14, 0.0389], ["P", 0.6355, 0.8718, 0.0414], ["As", 0.8734, 0.6167, 0.0309], ["In", 0.0346, 0.2634, 0.9989], ["In", 0.2068, 0.9984, 0.0064], ["In", 0.9951, 0.7943, 0.9976], ["In", 0.2767, 0.5039, 0.0063], ["In", 0.4917, 0.2886, 0.0004], ["In", 0.758, 0.9955, 0.9945], ["In", 0.5324, 0.7335, 0.9944], ["In", 0.6907, 0.4774, 0.9888], ["O", 0.3523, 0.6044, 0.5599], ["O", 0.8009, 0.7334, 0.8864], ["O", 0.2567, 0.4203, 0.8885], ["O", 0.3174, 0.9365, 0.8952], ["O", 0.6594, 0.3719, 0.5999], ["Y", 0.5251, 0.7374, 0.7656], ["Y", 0.2938, 0.49, 0.7492], ["O", 0.2195, 0.2027, 0.6481], ["O", 0.5976, 0.8551, 0.889], ["Y", 0.8019, 0.6768, 0.6189], ["O", 0.8982, 0.8096, 0.6534], ["O", 0.822, 0.4977, 0.7997], ["O", 0.0768, 0.6207, 0.6492], ["Y", 0.7619, 0.9191, 0.895], ["O", 0.1968, 0.6141, 0.9674], ["O", 0.6635, 0.6055, 0.5746], ["Y", 0.3162, 0.566, 0.8481], ["O", 0.0267, 0.1578, 0.7072], ["Y", 0.0607, 0.3413, 0.7158], ["O", 0.4431, 0.7505, 0.943], ["O", 0.626, 0.3176, 0.7967], ["O", 0.2958, 0.15, 0.8297], ["O", 0.8621, 0.3157, 0.7396], ["Y", 0.9555, 0.9715, 0.8067], ["O", 0.8725, 0.129, 0.9238], ["Y", 0.1261, 0.5035, 0.9221], ["O", 0.0126, 0.3341, 0.8305], ["Y", 0.8006, 0.3475, 0.6435], ["Y", 0.2526, 0.2742, 0.5874], ["Y", 0.0995, 0.9961, 0.7195], ["Y", 0.5587, 0.4968, 0.8083], ["O", 0.4733, 0.1152, 0.5055], ["Y", 0.7895, 0.8224, 0.7085], ["O", 0.8558, 0.52, 0.6503], ["O", 0.6651, 0.1054, 0.7405], ["Y", 0.192, 0.0199, 0.8585], ["Y", 0.4957, 0.0001, 0.8871], ["O", 0.4227, 0.8903, 0.7484], ["O", 0.501, 0.2075, 0.8906], ["O", 0.6194, 0.6655, 0.8279], ["O", 0.6236, 0.0789, 0.5928], ["O", 0.7933, 0.3039, 0.874], ["O", 0.1282, 0.8251, 0.7025], ["O", 0.4791, 0.8203, 0.5778], ["O", 0.6171, 0.6534, 0.4835], ["Y", 0.334, 0.0313, 0.7763], ["O", 0.6122, 0.3398, 0.9542], ["O", 0.4912, 0.5325, 0.8786], ["O", 0.9035, 0.0213, 0.5781], ["Y", 0.9698, 0.2663, 0.5292], ["O", 0.0251, 0.9209, 0.8727], ["Y", 0.9908, 0.7374, 0.5242], ["O", 0.6818, 0.6876, 0.6688], ["Y", 0.5417, 0.2307, 0.6141], ["O", 0.3721, 0.8591, 0.4946], ["O", 0.4972, 0.1932, 0.6771], ["O", 0.0866, 0.1859, 0.5745], ["Y", 0.9635, 0.2723, 0.893], ["O", 0.381, 0.4534, 0.4868], ["Y", 0.4777, 0.2159, 0.8223], ["Y", 0.0763, 0.8099, 0.6347], ["O", 0.1444, 0.9905, 0.79], ["O", 0.4446, 0.5331, 0.6395], ["Y", 0.2611, 0.558, 0.6454], ["Y", 0.802, 0.9829, 0.5241], ["Y", 0.5214, 0.0219, 0.7063], ["O", 0.8494, 0.1189, 0.7968], ["O", 0.9166, 0.9566, 0.7392], ["Y", 0.4499, 0.2951, 0.512], ["O", 0.4391, 0.1694, 0.7554], ["Y", 0.317, 0.7998, 0.698], ["Y", 0.6921, 0.1953, 0.9112], ["O", 0.2128, 0.3041, 0.7581], ["O", 0.4912, 0.0217, 0.8205], ["Y", 0.9848, 0.7312, 0.8779], ["Y", 0.2979, 0.7805, 0.5645], ["Y", 0.6114, 0.6788, 0.895], ["O", 0.0649, 0.4255, 0.5108], ["O", 0.3927, 0.1375, 0.5965], ["O", 0.8069, 0.8953, 0.8285], ["O", 0.1882, 0.4513, 0.5916], ["O", 0.4287, 0.3428, 0.5754], ["Y", 0.764, 0.9998, 0.6231], ["Y", 0.2872, 0.0323, 0.6365], ["Y", 0.5011, 0.5093, 0.5789], ["Y", 0.5863, 0.2811, 0.7309], ["O", 0.1029, 0.9938, 0.6418], ["O", 0.0936, 0.1423, 0.8873], ["Y", 0.8486, 0.1343, 0.7264], ["Y", 0.2704, 0.7771, 0.9308], ["O", 0.0871, 0.1333, 0.4891], ["Y", 0.5558, 0.8037, 0.6414], ["Y", 0.817, 0.3078, 0.8085], ["O", 0.0277, 0.3589, 0.9471], ["Y", 0.2054, 0.313, 0.8253], ["O", 0.1308, 0.8761, 0.9611], ["O", 0.6162, 0.9366, 0.5134], ["O", 0.1037, 0.1134, 0.9807], ["O", 0.5942, 0.4176, 0.5163], ["O", 0.2299, 0.4141, 0.6887], ["Y", 0.0052, 0.5193, 0.8138], ["Y", 0.5592, 0.5448, 0.6903], ["Y", 0.8111, 0.5053, 0.7317], ["O", 0.2418, 0.6327, 0.7131], ["Y", 0.6795, 0.0065, 0.8007], ["O", 0.6759, 0.0652, 0.8643], ["Y", 0.4334, 0.3776, 0.9062], ["O", 0.6604, 0.0313, 0.9455], ["Y", 0.3206, 0.2508, 0.7045], ["O", 0.1674, 0.6766, 0.5026], ["O", 0.8287, 0.1542, 0.6564], ["Y", 0.7848, 0.7125, 0.8051], ["O", 0.9717, 0.7059, 0.8162], ["O", 0.8046, 0.7906, 0.5081], ["O", 0.4266, 0.9267, 0.6598], ["O", 0.8209, 0.1586, 0.5055], ["O", 0.2775, 0.0497, 0.711], ["O", 0.3997, 0.3784, 0.8282], ["O", 0.634, 0.6186, 0.9626], ["O", 0.6608, 0.9319, 0.6748], ["O", 1.0, 0.5504, 0.8816], ["Y", 0.089, 0.005, 0.554], ["Y", 0.0193, 0.1624, 0.6378], ["Y", 0.752, 0.4566, 0.5473], ["O", 0.2651, 0.2887, 0.5188], ["O", 0.7105, 0.8358, 0.5945], ["O", 0.9201, 0.6148, 0.5672], ["O", 0.9958, 0.34, 0.6527], ["O", 0.8683, 0.683, 0.7382], ["O", 0.4095, 0.6022, 0.7908], ["Y", 0.0138, 0.0216, 0.9318], ["O", 0.6814, 0.3993, 0.693], ["O", 0.635, 0.578, 0.752], ["Y", 0.2364, 0.5006, 0.5238], ["O", 0.3764, 0.3925, 0.9718], ["O", 0.2696, 0.9664, 0.5717], ["Y", 0.0075, 0.4859, 0.6087], ["O", 0.1919, 0.498, 0.8076], ["O", 0.2024, 0.6746, 0.8842], ["Y", 0.4724, 0.006, 0.5592], ["O", 0.8849, 0.8994, 0.9626], ["O", 0.0911, 0.8187, 0.5685], ["O", 0.8485, 0.3863, 0.4878], ["O", 0.0138, 0.5011, 0.743], ["Y", 0.0509, 0.6589, 0.7138], ["O", 0.9811, 0.9274, 0.5041], ["O", 0.6786, 0.8377, 0.7647], ["O", 0.4757, 0.7102, 0.7005], ["O", 0.8871, 0.3595, 0.5778], ["O", 0.2659, 0.7564, 0.6321], ["Y", 0.6256, 0.7645, 0.5398], ["O", 0.4516, 0.4085, 0.7275]]}, "definitions": "The barrier for holes is the channel's valence edge less the insulator's, and that for electrons is the insulator's conduction edge less the channel's. By our own rule, the glass's valence edge passes over one filled level for every 20 anions, which in oxides usually puts it 0.2 to 0.7 eV under the highest, and with nitrogen can put it further. Its conduction edge passes over up to as many empty levels that are spread over fewer than ten atoms.", "run_times": ["r²SCAN and HSE06 on the channel's crystal in our DFT code (8 atoms): 118 s on 16 vCPUs (AMD EPYC).", "melt, quench and vibrations of the glass with PET-MAD, 6 runs (100 atoms): 794 to 1,457 s each on 4 vCPUs (AMD EPYC, Intel Xeon).", "r²SCAN relaxation of the glass in our DFT code, 6 runs (100 atoms): 71 to 793 s each on 16 vCPUs (AMD EPYC, Intel Xeon).", "levels of the glass in our DFT code, once with HSE06 and twice with dielectric-dependent PBE0, 6 runs (100 atoms): 268 to 374 s each on 16 vCPUs (AMD EPYC, Intel Xeon).", "melt and quench of the insulator on the channel with PET-MAD, 10 runs (240 atoms): 604 to 1,366 s each on 16 vCPUs (AMD EPYC, Intel Xeon).", "r²SCAN relaxation of the stack in our DFT code, 10 runs (240 atoms): 256 to 524 s each on 16 vCPUs (AMD EPYC, Intel Xeon)."]}